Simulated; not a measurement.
{"formula": "ZnSe0.964O0.036", "space_group": "P6_3mc", "property": "random alloy", "of": {"alloy": "ZnSe1-xOx", "x": 0.036}, "method": {"name": "r²SCAN on a special quasirandom cell of 112 atoms, at 0 K and without the entropy of mixing; the gap is HSE06's without spin–orbit coupling, self-consistent on one k-point, plus what a dense mesh adds in the end members, and with degenerate band edges averaged", "program": "The DFT code, and icet 4.0 for the arrangement", "known_error": "In our tests on 150 semiconductors to which it gave 1 to 4 eV, HSE06 missed the measured gap by 0.3 eV on average, and was up to about 1 eV too narrow in ionic ones."}, "notes": ["In our tests two codes' mixing energies differed by up to 1.3 meV per atom, which here would be 0.08 eV in the interaction parameter.", "The cell holds only 2 O atoms, so it is a rough stand-in for a random alloy, above all for the bowing.", "The distances are means over each shared site's 4 nearest atoms.", "The formation energy is relative to hcp Zn, trigonal Se and O₂ molecules."], "values": {"band_gap_eV": 2.23, "band_gap_with_spin_orbit_eV": 2.11, "gap_type": "direct", "valence_top_at": "Γ", "conduction_bottom_at": "Γ", "bowing_at_this_x_eV": 6.89, "end_members_gaps_in_this_structure_eV": {"ZnSe": 2.46, "ZnO": 2.53}, "mixing_energy_meV_per_atom": 17.0, "interaction_parameter_eV_per_shared_site": 0.985, "formation_energy_eV_per_atom": -0.858, "density_g_per_cm3": 5.3, "volume_Å3_per_atom": 22.26, "volume_above_vegards_law_percent": -0.1, "mean_nearest_neighbour_distances_Å": {"Zn–Se": 2.45, "Zn–O": 2.05}}, "structure": {"cell": {"a": 3.97, "c": 6.522}, "sites": [["Zn", "2b", "1/3", "2/3", 0], [{"Se": 0.964, "O": 0.036}, "2b", "1/3", "2/3", 0.3741]], "relaxed_in": "r²SCAN", "starting_structure": "one between the relaxed ZnSe and ZnO, both begun in the structure of ZnSe, which is a measured one from the Crystallography Open Database"}, "ground_state": {"method": "r²SCAN", "program": "dft", "energy_above_hull_meV_per_atom": 21}, "notes_on_the_results": {"notes": ["The gap with spin–orbit coupling is HSE06's, less the 0.12 eV that the coupling takes from r²SCAN's gap in this cell.", "Among measured and predicted phases the hull is of ZnSe (F-43m) and ZnO (P6_3mc), and lies 4 meV per atom below the end members in this structure, from which the mixing energy is taken.", "The structure is the supercell's average, in ZnSe's symmetry, and the atoms lie up to 0.39 Å from its sites. A learned potential took the relaxation's first steps, and DFT finished it."]}, "run_times": {"this_property": ["r²SCAN single point, 2 runs (4 atoms): 4 s (144 k-points, spin-polarised) and 4 s (486 k-points) on 4 vCPUs (AMD EPYC).", "r²SCAN relaxation (4 atoms, 144 k-points, 4 steps): 4 s on 4 vCPUs (AMD EPYC).", "r²SCAN single point with band energies, 2 runs (4 atoms, 144 k-points): 3 s (bands at 3 k-points) and 4 s (bands at 74 k-points) on 4 vCPUs (AMD EPYC).", "The learned potential PET-MAD, first guess at the structure, which DFT may not use (4 atoms): 9 s on 4 vCPUs (AMD EPYC).", "r²SCAN single point, 4 runs (4 atoms): from 5 s (245 k-points, spin-polarised) to 12 s (224 k-points) on 4 vCPUs (AMD EPYC), summing to 31 s.", "r²SCAN relaxation (4 atoms, 245 k-points, 4 steps): 6 s on 4 vCPUs (AMD EPYC).", "r²SCAN relaxation (112 atoms, 2×2×2 k-mesh, 4 steps): 2.9 min on 16 vCPUs (AMD EPYC).", "r²SCAN single point with band energies, 4 runs (4 atoms): from 3 s (28 k-points, bands at 1 k-point) to 7 s (245 k-points, bands at 125 k-points) on 4 vCPUs (AMD EPYC), summing to 21 s.", "r²SCAN single point with band energies (112 atoms, 1 k-point, bands at 1 k-point): 38 s on 16 vCPUs (AMD EPYC).", "The learned potential PET-MAD, relaxations of the shaken end members, with the choice of their supercell (112 atoms): 55 s on 4 vCPUs (AMD EPYC).", "HSE06 single point with band energies, 4 runs (4 atoms, bands at 1 k-point): from 4 s (28 k-points) to 12 s (144 k-points) on 16 vCPUs (AMD EPYC), summing to 37 s.", "icet and the learned potential PET-MAD, search for a special quasirandom structure, and its relaxation to start DFT from (112 atoms): 50 s on 4 vCPUs (AMD EPYC).", "r²SCAN+SOC single point with band energies, 2 runs (4 atoms, 28 k-points, bands at 1 k-point): 4 to 6 s each on 4 vCPUs (AMD EPYC).", "r²SCAN+SOC single point with band energies (112 atoms, 1 k-point, bands at 1 k-point): 2.8 min on 16 vCPUs (AMD EPYC).", "HSE06 single point with unfolded bands (112 atoms, 1 k-point, bands at 1 k-point): 36 min on 32 vCPUs (AMD EPYC).", "Together these used 21 vCPU-hours.", "Its runs, timed or not, include those on its pure end members."]}}